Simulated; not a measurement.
{"material": "amorphous Sb₅₀Ge₁₇Se₃₃", "family": "infrared chalcogenide glasses", "design": {"base": "Sb", "second": "Ge", "second_percent": 17, "third": "Se", "third_percent": 33, "fourth": null, "fourth_percent": 0}, "nominal_atomic_percent": {"Ge": 17.0, "Sb": 50.0, "Se": 33.0}, "method": "One cell of this glass, which learned potentials quenched from the melt and DFT then relaxed. One cell's values scatter about the glass's. The melts were cooled under a load, which was chosen to bring six trial glasses near their measured densities. So fast a quench leaves more disorder than a real glass has, and the composition may really crystallise or unmix. The cells were relaxed in r²SCAN+rVV10 at one k-point, without spin, first by VASP and then more tightly by our DFT code, which moved this cell's atoms by up to 0.28 Å. The density, the neighbours, the spectrum and HSE06's levels are our DFT code's, of the cells as it left them. The moduli, the formation energy and any dielectric constant are VASP's, of the cells as VASP had left them. A cell counts as relaxed if no force is over 0.15 eV/Å. A learned potential proposes how the ions follow a strain or a field, and directions in which it slides are pinned. That can leave one cell's modulus a fifth too high. The moduli are Voigt's averages, an upper bound. Neighbours are counted within 0.4 Å of the sum of their covalent radii but not across four-membered rings, and their means are over the atoms. The mean bond length averages each kind of bond's median. The formation energy is from the elements' crystals and molecules, whose runs had their own cutoff and k-meshes, with no correction. The electrons' responses are plain r²SCAN's. The spectrum is our DFT code's, of independent electrons on a 2×2×2 mesh, with the empty bands raised by HSE06's shift. Tauc's line is fitted where α is 100,000 to 400,000 per cm. The index is at 1550 nm, from that spectrum alone. The index leaves out the defects' absorption, below the Tauc gap or under 0.25 eV in r²SCAN. A nearly gapless cell's index can be a fifth from the others'. In plain r²SCAN this cell's gap is 0.28 eV at Γ, but 0.15 eV on the spectrum's mesh, so a gap at Γ overstates its band gap.", "check_against_measurements": {"summary": "Against measurements on chalcogenide films and glasses, this method's mean error, and its root-mean-square error in a change, were: density 3% low and 4% (32 cases, and 1 with no value); Young's modulus 14% low and 20% (32 cases); index 7% high and 11% (18 cases); dielectric constant κ 4% high and 24% (8 cases, and 2 with no value); Tauc gap 22% low and 29% (27 cases). Over amorphous materials of all sorts, they were 1% high and 2% for 50 bond lengths, and 1% high and 13% for 53 coordination numbers. Between like materials the Tauc gap did no better than predicting no change. There were too few cases to judge dielectric constant κ. No formation energy or thermal conductivity was compared. The check didn't have our DFT code's relaxation, spectra and levels, so the errors with those are untested.", "properties": {"density": {"bar": "met", "least_change_taken_as_resolved": "10%"}, "Young's modulus": {"bar": "missed, with an error in a change of 20%, against a bar of 13% and 44% for predicting no change", "least_change_taken_as_resolved": "22%"}, "refractive index": {"bar": "missed, with an error in a change of 11%, against a bar of 3.5% and 22% for predicting no change", "least_change_taken_as_resolved": "13%"}, "mean bond length": {"bar": "missed, with an error in a change of 2.7% among films, against a bar of 2% and 22% for predicting no change", "least_change_taken_as_resolved": "4%"}, "mean coordination number": {"bar": "missed, with an error in a change of 13% (15% among films), against a bar of 10% and 69% for predicting no change", "least_change_taken_as_resolved": "17%"}}, "failed": {"Tauc gap, between like materials": "an error in a change of 29%, against a bar of 9% and 24% for predicting no change"}}, "atoms_in_the_cell": {"Ge": 17, "Sb": 50, "Se": 33}, "density_g_per_cm3": 5.549, "youngs_modulus_gpa": null, "mean_coordination": 2.94, "mean_bond_length_angstrom": 2.689, "formation_energy_ev_per_atom": -0.02, "refractive_index": 4.66, "tauc_gap_ev": 0.514, "bulk_modulus_gpa": null, "shear_modulus_gpa": null, "hse06_gap_between_levels_at_gamma_ev": 0.391, "failures": ["It gave no response to a field. As VASP had left it, its gap in r²SCAN is under 0.25 eV, which is too narrow for a finite field."], "structure_from_the_learned_potential": {"cubic_cell_side_angstrom": 14.26, "positions_angstrom": {"Ge": [[1.563, 9.922, 9.9], [9.689, 0.49, 3.394], [6.172, 13.485, 13.303], [6.498, 6.166, 10.948], [2.93, 5.951, 2.192], [0.159, 7.104, 6.751], [7.799, 2.915, 0.216], [8.141, 13.772, 10.52], [9.26, 0.967, 0.903], [0.557, 6.094, 10.512], [4.438, 13.212, 5.979], [2.238, 11.899, 8.47], [2.431, 2.723, 0.885], [1.384, 7.709, 8.851], [11.398, 3.389, 4.352], [6.075, 1.72, 12.996], [0.759, 13.235, 5.264]], "Sb": [[3.279, 12.084, 11.998], [6.605, 1.904, 8.202], [11.149, 7.799, 2.632], [12.779, 12.957, 7.568], [2.291, 5.937, 12.558], [6.46, 3.58, 2.491], [3.116, 4.36, 7.896], [13.727, 10.282, 11.575], [1.45, 8.488, 13.585], [14.196, 0.207, 11.568], [3.917, 5.684, 4.644], [3.3, 8.153, 6.011], [3.479, 8.397, 1.405], [14.023, 7.949, 4.132], [8.866, 3.566, 7.496], [11.784, 4.707, 13.04], [5.784, 9.523, 5.805], [3.887, 6.995, 8.529], [12.39, 6.922, 11.31], [13.445, 1.226, 1.867], [7.29, 9.5, 1.675], [8.871, 2.785, 4.613], [3.458, 9.255, 11.645], [0.351, 5.232, 2.109], [12.477, 12.57, 10.345], [13.117, 1.957, 5.765], [9.03, 5.511, 13.429], [6.116, 7.737, 3.631], [11.274, 1.147, 7.842], [10.93, 7.08, 8.788], [1.434, 0.222, 9.025], [6.465, 0.583, 5.389], [11.011, 10.329, 14.121], [4.41, 4.429, 0.597], [12.64, 5.14, 7.361], [9.831, 10.34, 2.536], [1.26, 2.698, 3.269], [3.644, 2.517, 11.989], [0.105, 11.094, 1.916], [10.622, 2.728, 11.325], [8.312, 6.199, 4.676], [10.128, 12.771, 12.052], [10.908, 10.762, 6.793], [12.225, 14.042, 4.05], [8.216, 8.391, 7.842], [6.39, 12.137, 2.492], [8.333, 12.744, 4.547], [11.349, 0.773, 13.375], [4.208, 11.334, 4.145], [7.183, 9.147, 12.714]], "Se": [[11.657, 5.651, 5.018], [9.1, 10.765, 8.646], [8.009, 13.912, 8.137], [3.822, 0.886, 9.944], [0.817, 12.128, 12.987], [6.41, 12.298, 11.23], [4.514, 12.154, 0.088], [8.262, 13.038, 0.163], [6.049, 6.825, 13.252], [1.387, 11.08, 6.407], [12.511, 9.096, 8.094], [8.64, 5.251, 10.668], [9.51, 8.47, 5.404], [2.045, 9.262, 3.395], [12.32, 12.46, 0.986], [7.15, 5.532, 7.043], [12.732, 2.104, 9.857], [6.504, 8.435, 10.106], [1.073, 3.974, 9.442], [2.513, 0.821, 13.792], [9.296, 6.157, 1.871], [1.46, 5.068, 5.793], [5.354, 1.287, 3.108], [12.602, 8.31, 0.516], [0.751, 4.168, 13.915], [13.053, 10.387, 4.136], [7.474, 1.774, 11.013], [5.142, 4.376, 10.191], [4.621, 12.115, 8.126], [9.575, 8.247, 12.682], [11.679, 3.21, 1.972], [2.634, 0.471, 5.969], [1.55, 13.074, 2.861]]}}, "structure_relaxed_by_dft": {"cubic_cell_side_angstrom": 14.376, "positions_angstrom": {"Ge": [[1.516, 9.903, 9.882], [9.722, 0.46, 3.258], [6.286, 13.473, 13.365], [6.454, 6.286, 11.061], [2.912, 5.907, 2.201], [0.259, 7.074, 6.656], [7.857, 2.887, 0.288], [8.208, 14.017, 10.558], [9.283, 0.874, 0.814], [0.552, 6.03, 10.536], [4.528, 13.392, 6.096], [2.24, 11.958, 8.544], [2.478, 2.629, 0.979], [1.364, 7.653, 8.852], [11.349, 3.382, 4.386], [6.16, 1.606, 13.246], [0.801, 13.382, 5.328]], "Sb": [[3.421, 11.887, 11.973], [6.597, 2.064, 8.196], [11.189, 7.99, 2.693], [12.876, 13.159, 7.711], [2.261, 5.76, 12.625], [6.651, 3.678, 2.627], [3.267, 4.365, 8.069], [13.892, 10.38, 11.61], [1.366, 8.307, 13.631], [0.082, 0.136, 11.765], [3.91, 5.726, 4.677], [3.361, 8.209, 6.017], [3.396, 8.338, 1.314], [14.135, 7.974, 4.012], [8.723, 3.8, 7.487], [11.842, 4.947, 13.091], [5.848, 9.606, 5.81], [3.904, 7.071, 8.554], [12.524, 6.999, 11.237], [13.44, 1.215, 1.89], [7.308, 9.806, 1.697], [8.843, 2.623, 4.658], [3.354, 9.06, 11.664], [0.308, 5.146, 1.983], [12.657, 12.727, 10.485], [13.077, 1.893, 5.75], [9.09, 5.78, 13.476], [6.2, 7.896, 3.56], [11.375, 1.24, 8.019], [11.067, 7.27, 8.737], [1.579, 0.227, 9.234], [6.592, 0.733, 5.474], [11.182, 10.525, 14.296], [4.445, 4.374, 0.691], [12.704, 5.277, 7.38], [9.903, 10.558, 2.521], [1.145, 2.679, 3.288], [3.716, 2.313, 12.274], [0.236, 11.164, 1.974], [10.72, 2.854, 11.444], [8.368, 6.318, 4.679], [10.201, 12.945, 12.044], [11.009, 10.977, 6.924], [12.198, 14.113, 4.036], [8.191, 8.544, 7.828], [6.322, 12.402, 2.576], [8.357, 12.896, 4.513], [11.354, 0.822, 13.426], [4.2, 11.474, 4.266], [7.175, 9.255, 12.842]], "Se": [[11.771, 5.651, 4.994], [9.208, 10.819, 8.766], [8.035, 14.232, 8.182], [3.945, 0.676, 10.253], [1.014, 12.148, 13.052], [6.571, 12.413, 11.239], [4.659, 11.955, 14.274], [8.384, 13.019, 0.077], [5.984, 6.974, 13.39], [1.359, 11.213, 6.463], [12.659, 9.286, 8.128], [8.591, 5.381, 10.751], [9.548, 8.594, 5.454], [2.078, 9.239, 3.394], [12.644, 12.562, 0.843], [6.974, 5.712, 6.92], [12.876, 2.123, 10.061], [6.443, 8.573, 10.21], [1.067, 3.927, 9.394], [2.798, 0.622, 14.171], [9.646, 6.127, 1.87], [1.557, 5.036, 5.851], [5.161, 1.678, 3.429], [12.738, 8.51, 0.603], [0.733, 3.954, 13.971], [13.212, 10.444, 4.127], [7.569, 1.814, 11.286], [5.071, 4.462, 10.39], [4.63, 12.168, 8.209], [9.618, 8.353, 12.803], [11.72, 3.221, 1.982], [2.642, 0.462, 6.158], [1.7, 13.134, 2.955]]}}, "structure_as_vasp_had_left_it": {"cubic_cell_side_angstrom": 14.377, "positions_angstrom": {"Ge": [[1.534, 9.906, 9.889], [9.698, 0.516, 3.287], [6.284, 13.51, 13.368], [6.436, 6.308, 11.103], [2.929, 5.907, 2.206], [0.263, 7.086, 6.642], [7.829, 2.927, 0.227], [8.252, 13.913, 10.51], [9.262, 0.939, 0.831], [0.526, 6.051, 10.531], [4.506, 13.385, 6.067], [2.248, 11.951, 8.534], [2.464, 2.629, 0.91], [1.352, 7.664, 8.842], [11.357, 3.415, 4.39], [6.168, 1.638, 13.146], [0.779, 13.354, 5.329]], "Sb": [[3.416, 11.93, 11.981], [6.624, 1.992, 8.212], [11.184, 8.104, 2.792], [12.868, 13.132, 7.714], [2.25, 5.822, 12.607], [6.509, 3.659, 2.525], [3.352, 4.343, 8.187], [13.901, 10.363, 11.623], [1.379, 8.356, 13.65], [0.087, 0.123, 11.787], [3.882, 5.64, 4.702], [3.366, 8.161, 6.003], [3.438, 8.343, 1.325], [14.126, 7.999, 4.032], [8.789, 3.722, 7.487], [11.841, 4.986, 13.131], [5.842, 9.598, 5.808], [3.903, 7.088, 8.585], [12.497, 7.02, 11.233], [13.434, 1.223, 1.88], [7.319, 9.793, 1.723], [8.805, 2.747, 4.591], [3.387, 9.088, 11.675], [0.322, 5.144, 1.996], [12.65, 12.708, 10.504], [13.069, 1.913, 5.774], [9.069, 5.786, 13.527], [6.206, 7.858, 3.567], [11.367, 1.215, 8.042], [11.038, 7.22, 8.738], [1.539, 0.205, 9.212], [6.547, 0.743, 5.425], [11.265, 10.486, 14.238], [4.398, 4.415, 0.583], [12.736, 5.266, 7.401], [9.914, 10.664, 2.424], [1.185, 2.66, 3.258], [3.72, 2.358, 12.156], [0.253, 11.159, 1.98], [10.73, 2.886, 11.471], [8.417, 6.306, 4.689], [10.224, 12.938, 12.109], [10.974, 10.928, 6.953], [12.185, 14.142, 4.048], [8.132, 8.512, 7.881], [6.308, 12.399, 2.57], [8.343, 12.921, 4.539], [11.359, 0.846, 13.467], [4.163, 11.455, 4.242], [7.164, 9.3, 12.935]], "Se": [[11.756, 5.679, 5.03], [9.211, 10.746, 8.841], [7.993, 14.129, 8.121], [3.942, 0.695, 10.156], [1.008, 12.144, 13.074], [6.583, 12.376, 11.279], [4.65, 12.004, 14.297], [8.372, 13.081, 0.121], [5.945, 7.015, 13.447], [1.365, 11.185, 6.46], [12.635, 9.247, 8.145], [8.583, 5.36, 10.845], [9.523, 8.625, 5.463], [2.089, 9.228, 3.409], [12.665, 12.563, 0.857], [7.004, 5.592, 6.942], [12.873, 2.113, 10.074], [6.453, 8.596, 10.224], [1.091, 3.928, 9.426], [2.789, 0.648, 14.062], [9.668, 6.217, 1.949], [1.485, 5.045, 5.786], [5.199, 1.504, 3.211], [12.796, 8.492, 0.687], [0.716, 3.994, 13.957], [13.222, 10.48, 4.145], [7.65, 1.743, 11.226], [5.226, 4.344, 10.266], [4.641, 12.176, 8.186], [9.599, 8.375, 12.841], [11.734, 3.257, 1.987], [2.613, 0.447, 6.189], [1.719, 13.139, 2.966]]}}, "notes_on_the_results": {"why_null": "Values of youngs_modulus_gpa, bulk_modulus_gpa and shear_modulus_gpa that aren't known to be sound are left out."}, "run_times": ["melt and quench on a learned NEP in LAMMPS, and an anneal on PET-MAD-S 1.6, 6 runs (100 atoms): 743 to 1,254 s each on 4 vCPUs (AMD EPYC, Intel Xeon).", "r²SCAN+rVV10 relaxation in our DFT code, 6 runs (100 atoms): 69 to 183 s each on 8 vCPUs (AMD EPYC, Intel Xeon).", "r²SCAN optical spectrum and HSE06 levels in our DFT code, 6 runs (100 atoms): 121 to 375 s each on 16 vCPUs (AMD EPYC, Intel Xeon)."]}